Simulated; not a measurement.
{"formula": "Cs2NaTlSb2", "space_group": "Ibam", "property": "band gap", "method": {"name": "HSE06, without phonons or spin–orbit coupling, but for the values that name the coupling", "program": "dft", "known_error": "In our tests on 56 compounds of Tl, Pb or Bi, HSE06 without spin–orbit coupling missed the measured gap by 0.5 eV on average, and was usually too wide."}, "notes": ["The change that spin–orbit coupling makes to the gap is from HSE06 made self-consistent with it.", "In our tests on 16 gaps under 4 eV, HSE06 with the coupling was 0.2 eV narrower than measured on average, and it can be 1 eV narrower in an ionic crystal.", "Coordinates of k are in the reciprocal axes of the conventional cell.", "The remaining notes are on the crystal's structure and ground state.", "The ground state's two gaps alone don't show whether spin–orbit coupling has inverted the bands."], "caution": "Some of these results are doubtful; see the notes after them.", "structure": {"cell": {"a": 7.41, "b": 17.164, "c": 7.42}, "sites": [["Cs", "8j", 0.24, 0.1702, 0], ["Na", "4a", 0, 0, 0.25], ["Tl", "4b", 0.5, 0, 0.25], ["Sb", "8j", 0.2247, 0.4041, 0]], "relaxed_in": "r²SCAN+rVV10", "starting_structure": "a calculated one from the Open Quantum Materials Database"}, "values": {"band_gap_eV": 0.66, "gap_type": "indirect", "valence_top_at": "zone-boundary point k = (0, 1, 0)", "conduction_bottom_at": "Γ", "least_direct_gap_eV": 0.76, "least_direct_gap_at": "Γ", "band_gap_with_spin_orbit_eV": 0.47, "least_direct_gap_with_spin_orbit_eV": 0.57}, "ground_state": {"method": "r²SCAN+rVV10", "program": "dft", "energy_above_hull_meV_per_atom": 0, "band_gap_eV": 0.4, "band_gap_with_spin_orbit_eV": 0.26, "magnetic_order": "none"}, "notes_on_the_results": {"notes": ["In so narrow a gap the coupling may have inverted the bands, which this calculation doesn't check."]}, "run_times": {"this_property": ["HSE06 single point with band energies, 3 runs (12 atoms): from 23 s (9 k-points, bands at 6 k-points) to 86 s (32 k-points, bands at 4 k-points) on 16 vCPUs (Intel Xeon), summing to 2.2 min.", "HSE06+SOC single point with band energies, 2 runs (12 atoms, 3×3×3 k-mesh): 1.9 min (bands at 1 k-point) and 3.0 min (bands at 4 k-points) on 32 vCPUs (Intel Xeon).", "Together these used 3.2 vCPU-hours."]}}